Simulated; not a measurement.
{"material": "amorphous SiO₂/largely crystalline HfO₂ with an oxide layer of Dy, at 10.9×10¹⁴ cations/cm²", "family": "thinner and thicker dipole layers between amorphous silica and largely crystalline hafnia", "design": {"dopant": "Dy", "codopant": null, "share": 50, "cations": 12}, "added_cations_1e14_per_cm2": {"Dy": 10.88}, "method": "Learned potentials made this structure. NEP89 quenched the two films, and PET-MAD relaxed them, and then, with every mass set to 25 u, melted the middle of the stack at 5000 K, held it at 3200 K for 4.5 ps, cooled it to 1400 K in 9 ps and then to 100 K, and relaxed it. r²SCAN in our DFT code at 500 eV (PAW, Γ point, dipole correction) then relaxed it for up to 12 steps, towards 0.12 eV/Å. Atoms tagged 0 stayed where the potentials put them, and those tagged 2 moved as one body. The undoped stacks' and crystalline oxides' values were calculated beforehand in our DFT code, with the same PAW files. A threshold shift is the vacuum step of a blank, which is the same stack with a layer of HfO₂, less this stack's. The learned potential is poor for open 4f shells, so it melted Y in place of Dy, and only the DFT relaxation tells the two apart. There Dy is trivalent, with its 4f electrons held in the core, so their levels are left out of the gap. The blank's layer has as many cations as this one. What HSE06 adds to the blank is taken from a blank with eight. No cell was tested for whether bonds still join the silica to the hafnia.", "check_against_measurements": "At this dose the method failed its check. With La, Al and Y, mean shifts from the blank were 0.37 V off, where predicting no shift gives 0.29, though the three came out in the measured order. From the stack with no layer, which wasn't the check's zero, they were 0.20 V off. The measured values were interpolated or scaled from other doses, and the other elements and quantities are unchecked at this one. Measured with Dy alone, in other stacks: about −0.25 V from a 1 nm cap, of which an unknown share reached the interface (Van Elshocht et al., Journal of Vacuum Science and Technology B 27, 209, 2009).", "limits": "There is no silicon channel, gate metal or fixed charge, and the layer was put at the interface by hand. The potentials have no explicit long-range electrostatics. PET-MAD's energies favour large dipoles more than r²SCAN's do, so it probably exaggerates differences between layers. The slab's free faces can set its gap. The melt's height is fixed by an assumed volume for each oxide, which the added thickness mostly repeats.", "note": "This is one small glass. Its step scatters from glass to glass by 0.6 to 1.2 V, depending on the layer, so only the mean of many is a prediction. A state's shares are as our DFT code divides it among the atoms, and another division would give other shares.", "caution": "Some of these results are doubtful; see the notes after them.", "zero_of_the_shifts": "The blank only adds HfO₂ to HfO₂, which should shift nothing, yet its vacuum step lies 0.41 ± 0.05 V from that of the stack with no layer, for an unknown cause. So the zero of these shifts is unsure by about that much, and those from the blank were mostly more negative than the measured ones.", "threshold_shift_of_all_cells_V": {"mean": -0.648, "standard_error": 0.07, "cells": 127, "mean_from_the_stack_with_no_layer": -0.243}, "r2SCAN": {"vacuum_step_hafnia_less_silica_eV": -0.235, "slab_gap_eV": 3.978, "highest_filled_state_shares": {"O": 0.95, "Si": 0.0, "Hf": 0.02, "Dy": 0.02}, "lowest_empty_state_shares": {"O": 0.62, "Si": 0.34, "Hf": 0.0, "Dy": 0.04}, "threshold_shift_V": -1.111, "largest_force_left_eV_per_angstrom": 0.079, "dopants": {"Dy": {"effective_coordination_number": 5.51, "oxygen_bond_angstrom": 2.277, "share_of_its_oxygens_on_Si": 0.42, "share_of_its_oxygens_on_Hf": 0.53}}, "Si_O_Si_bridges": 41, "oxygens_on_one_Si": 14, "O_O_bonds": 0}, "HSE06_on_that_structure": {"vacuum_step_hafnia_less_silica_eV": -0.309, "slab_gap_eV": 4.915}, "structure_from_the_learned_potentials": {"cell_angstrom": [10.5, 10.5, 31.0], "elements": "O Si Si Si O O O Si O O O O O O O Si O O Si Si O O Si O O Si O O Si O Si O Si O Si O O O Si O O O O O Si Si O O O Si O O O O Si O O Si O O O O O Si O Si O Si Si Si O O O O Hf O O O Hf Hf O Hf O Hf Hf O O Hf O O O O Hf O O O O Hf Hf O O O Hf O O Hf O O O O Hf O Hf Hf O O Hf Hf Hf O O O O O O O O O Hf O O Hf Hf Hf Hf O O O O Hf O O O O Dy O O O O Dy Dy Dy O O O Dy Dy O O Dy Dy Dy O O Dy O O O Dy O O O O Dy", "tags": "000101011001010100111011011100010111100000010000100101010111101011000101121212111112222212121112122222221121222112121211212212111121221211222111111111111111111111111111111111", "positions_angstrom": [[7.743, 0.365, 5.831], [9.655, 6.299, 8.45], [7.18, 1.645, 6.706], [2.536, 5.301, 13.262], [1.966, 5.513, 6.033], [3.656, 2.006, 14.832], [10.245, 7.582, 7.665], [3.092, 9.571, 10.468], [0.699, 1.662, 11.368], [6.762, 8.245, 5.637], [7.498, 1.3, 8.284], [2.332, 3.384, 9.894], [8.402, 5.485, 7.799], [6.358, 1.718, 11.991], [0.429, 5.288, 8.372], [9.328, 4.625, 10.938], [3.124, 0.401, 7.058], [3.268, 7.054, 7.796], [9.899, 7.381, 16.321], [4.287, 6.77, 11.315], [5.399, 7.091, 12.454], [9.973, 4.476, 6.08], [6.608, 8.143, 12.975], [3.471, 8.072, 10.882], [5.882, 6.712, 7.624], [0.967, 0.432, 12.361], [10.393, 9.887, 12.955], [7.031, 10.189, 10.423], [1.796, 0.036, 7.928], [5.55, 1.588, 6.507], [4.544, 6.226, 8.382], [2.014, 9.996, 11.583], [3.195, 3.532, 8.474], [9.329, 6.123, 10.076], [2.228, 2.518, 14.406], [9.816, 5.184, 12.394], [1.413, 1.19, 13.779], [1.057, 1.199, 8.822], [6.973, 10.341, 8.833], [4.412, 6.795, 5.497], [4.245, 4.676, 8.0], [9.366, 8.758, 5.645], [4.045, 2.17, 8.583], [1.286, 3.057, 15.619], [7.913, 9.271, 6.226], [8.308, 4.665, 6.402], [7.144, 5.593, 5.598], [2.264, 9.379, 8.973], [0.275, 5.999, 16.207], [2.872, 6.86, 6.218], [5.365, 10.351, 8.475], [4.913, 6.238, 9.942], [7.734, 9.245, 7.875], [4.399, 0.029, 10.864], [6.051, 6.814, 6.012], [10.222, 3.526, 10.09], [7.751, 3.126, 6.376], [7.184, 3.108, 12.496], [7.928, 3.816, 11.197], [6.03, 9.675, 12.784], [10.295, 6.334, 19.702], [1.903, 3.441, 7.462], [2.393, 9.151, 15.144], [0.908, 4.65, 6.939], [1.307, 6.29, 13.668], [5.916, 0.222, 11.527], [0.64, 10.018, 6.956], [0.274, 8.526, 6.465], [4.538, 0.976, 7.625], [0.96, 2.454, 9.964], [1.712, 7.989, 5.827], [2.022, 3.738, 13.29], [3.923, 4.973, 17.626], [2.022, 5.785, 23.681], [7.182, 3.018, 20.328], [9.995, 2.29, 23.475], [3.849, 9.785, 18.222], [2.023, 9.286, 23.684], [3.729, 2.314, 21.376], [5.335, 5.622, 21.25], [5.669, 7.671, 21.876], [9.327, 6.051, 21.334], [4.185, 1.926, 17.716], [3.489, 9.284, 25.082], [6.153, 0.541, 23.98], [7.268, 2.292, 23.682], [4.741, 5.79, 23.498], [6.153, 7.539, 23.98], [9.763, 8.034, 14.817], [4.784, 0.538, 25.454], [0.752, 7.359, 21.89], [7.599, 4.041, 25.498], [0.172, 9.216, 21.242], [3.686, 4.377, 21.303], [8.868, 4.159, 20.382], [7.266, 9.291, 23.685], [5.475, 9.7, 20.382], [3.489, 2.284, 25.082], [8.746, 2.289, 25.062], [10.038, 7.54, 25.429], [7.597, 0.542, 25.497], [9.994, 5.788, 23.475], [3.488, 5.784, 25.08], [4.74, 9.29, 23.498], [6.307, 3.924, 21.919], [3.947, 9.094, 21.473], [2.341, 7.534, 25.498], [8.432, 1.442, 20.468], [2.341, 4.034, 25.498], [4.784, 7.536, 25.455], [0.909, 0.534, 23.963], [6.181, 3.959, 16.092], [1.802, 9.324, 18.383], [0.909, 4.034, 23.96], [3.595, 0.414, 21.924], [2.34, 0.534, 25.503], [5.306, 3.585, 17.788], [8.746, 5.788, 25.062], [9.012, 0.707, 18.552], [5.978, 4.567, 19.416], [10.039, 4.036, 25.431], [7.378, 6.297, 20.823], [10.036, 0.539, 25.43], [4.784, 4.038, 25.456], [6.177, 7.499, 18.624], [4.742, 2.291, 23.499], [2.442, 7.447, 17.936], [9.047, 0.594, 16.501], [4.318, 6.813, 18.217], [5.313, 1.914, 20.202], [2.023, 2.283, 23.684], [7.012, 8.273, 20.285], [0.908, 7.535, 23.96], [8.744, 9.289, 25.062], [5.528, 0.424, 18.658], [7.268, 5.79, 23.683], [3.9, 6.814, 20.268], [8.852, 8.326, 21.077], [7.599, 7.539, 25.497], [6.153, 4.04, 23.981], [9.994, 9.289, 23.475], [5.902, 0.02, 16.592], [0.63, 0.506, 21.912], [7.404, 9.836, 18.738], [0.014, 2.422, 20.978], [7.982, 7.884, 12.232], [8.514, 7.099, 17.05], [3.246, 5.668, 11.868], [0.33, 8.552, 16.999], [3.768, 0.164, 16.008], [1.895, 5.622, 20.475], [1.904, 2.561, 17.959], [6.163, 4.168, 13.137], [4.747, 7.357, 16.317], [3.56, 5.547, 14.49], [9.818, 4.753, 18.185], [9.99, 7.589, 12.686], [8.288, 2.727, 13.681], [0.694, 4.32, 21.816], [6.772, 8.449, 16.671], [10.242, 4.355, 14.551], [5.702, 5.576, 14.636], [6.706, 7.689, 14.529], [2.147, 9.038, 20.403], [2.397, 7.107, 15.69], [10.457, 9.978, 19.303], [2.2, 2.194, 20.157], [10.216, 2.344, 18.629], [0.318, 10.119, 15.334], [1.357, 4.503, 18.686], [1.684, 0.435, 17.087], [7.036, 2.179, 18.23], [9.056, 3.831, 16.231], [7.698, 2.286, 15.792]]}, "structure_after_r2SCAN": {"cell_angstrom": [10.5, 10.5, 31.0], "elements": "O Si Si Si O O O Si O O O O O O O Si O O Si Si O O Si O O Si O O Si O Si O Si O Si O O O Si O O O O O Si Si O O O Si O O O O Si O O Si O O O O O Si O Si O Si Si Si O O O O Hf O O O Hf Hf O Hf O Hf Hf O O Hf O O O O Hf O O O O Hf Hf O O O Hf O O Hf O O O O Hf O Hf Hf O O Hf Hf Hf O O O O O O O O O Hf O O Hf Hf Hf Hf O O O O Hf O O O O Dy O O O O Dy Dy Dy O O O Dy Dy O O Dy Dy Dy O O Dy O O O Dy O O O O Dy", "tags": "000101011001010100111011011100010111100000010000100101010111101011000101121212111112222212121112122222221121222112121211212212111121221211222111111111111111111111111111111111", "positions_angstrom": [[7.743, 0.365, 5.831], [9.655, 6.299, 8.45], [7.18, 1.645, 6.706], [2.251, 5.086, 12.961], [1.966, 5.513, 6.033], [3.318, 1.781, 14.449], [10.245, 7.582, 7.665], [2.991, 9.479, 10.492], [0.392, 1.608, 11.236], [6.762, 8.245, 5.637], [7.498, 1.3, 8.284], [2.278, 3.344, 9.875], [8.402, 5.485, 7.799], [6.173, 1.61, 11.855], [0.429, 5.288, 8.372], [9.148, 4.514, 10.799], [3.124, 0.401, 7.058], [3.268, 7.054, 7.796], [9.529, 7.125, 15.969], [4.006, 6.695, 11.264], [5.044, 7.051, 12.446], [9.973, 4.476, 6.08], [6.411, 7.943, 12.863], [3.033, 7.932, 10.945], [5.882, 6.712, 7.624], [0.707, 0.338, 12.17], [10.196, 9.655, 12.558], [7.059, 10.122, 10.406], [1.796, 0.036, 7.928], [5.55, 1.588, 6.507], [4.544, 6.226, 8.382], [2.035, 10.216, 11.533], [3.195, 3.532, 8.474], [9.292, 6.111, 10.056], [1.888, 2.364, 14.153], [9.498, 5.01, 12.29], [0.947, 1.061, 13.645], [1.057, 1.199, 8.822], [6.973, 10.341, 8.833], [4.412, 6.795, 5.497], [4.245, 4.676, 8.0], [9.366, 8.758, 5.645], [4.045, 2.17, 8.583], [1.021, 2.943, 15.39], [7.913, 9.271, 6.226], [8.308, 4.665, 6.402], [7.144, 5.593, 5.598], [2.264, 9.379, 8.973], [-0.095, 5.749, 15.822], [2.872, 6.86, 6.218], [5.365, 10.351, 8.475], [4.841, 6.381, 9.931], [7.734, 9.245, 7.875], [4.422, -0.279, 10.805], [6.051, 6.814, 6.012], [10.143, 3.527, 9.947], [7.751, 3.126, 6.376], [7.0, 3.025, 12.256], [7.753, 3.672, 10.914], [6.023, 9.552, 12.763], [9.833, 6.115, 19.356], [1.903, 3.441, 7.462], [2.025, 8.918, 14.817], [0.908, 4.65, 6.939], [1.103, 6.187, 13.256], [5.883, 0.06, 11.485], [0.64, 10.018, 6.956], [0.274, 8.526, 6.465], [4.538, 0.976, 7.625], [0.88, 2.444, 9.924], [1.712, 7.989, 5.827], [1.658, 3.547, 12.994], [3.433, 4.617, 17.206], [1.501, 5.514, 23.318], [6.73, 2.774, 19.943], [9.474, 2.019, 23.111], [3.412, 9.566, 17.898], [1.502, 9.015, 23.32], [3.295, 2.064, 21.021], [4.86, 5.352, 20.902], [5.179, 7.4, 21.518], [8.873, 5.781, 20.979], [3.735, 1.642, 17.349], [2.968, 9.014, 24.718], [5.632, 0.271, 23.616], [6.748, 2.022, 23.318], [4.22, 5.52, 23.134], [5.632, 7.269, 23.616], [9.43, 7.819, 14.479], [4.263, 0.268, 25.09], [0.273, 7.074, 21.533], [7.078, 3.771, 25.135], [-0.287, 8.94, 20.867], [3.197, 4.113, 20.975], [8.401, 3.917, 19.964], [6.745, 9.02, 23.321], [5.042, 9.452, 20.056], [2.968, 2.013, 24.718], [8.225, 2.019, 24.699], [9.517, 7.269, 25.065], [7.076, 0.272, 25.134], [9.473, 5.518, 23.111], [2.967, 5.514, 24.716], [4.22, 9.019, 23.135], [5.827, 3.632, 21.541], [3.489, 8.838, 21.108], [1.82, 7.263, 25.134], [7.965, 1.201, 20.112], [1.82, 3.764, 25.134], [4.263, 7.265, 25.091], [0.388, 0.264, 23.599], [5.795, 3.687, 15.763], [1.397, 9.059, 18.031], [0.388, 3.764, 23.596], [3.136, 0.154, 21.542], [1.819, 0.264, 25.139], [4.857, 3.285, 17.416], [8.225, 5.518, 24.698], [8.578, 0.441, 18.214], [5.456, 4.334, 19.037], [9.518, 3.766, 25.067], [6.909, 6.024, 20.496], [9.515, 0.269, 25.066], [4.263, 3.768, 25.092], [5.729, 7.205, 18.316], [4.221, 2.021, 23.135], [2.105, 7.198, 17.572], [8.627, 0.315, 16.166], [3.91, 6.417, 17.875], [4.852, 1.674, 19.812], [1.502, 2.013, 23.32], [6.556, 7.999, 19.964], [0.387, 7.265, 23.596], [8.224, 9.018, 24.698], [5.082, 0.155, 18.32], [6.747, 5.519, 23.319], [3.442, 6.512, 19.893], [8.391, 8.068, 20.727], [7.078, 7.268, 25.133], [5.632, 3.77, 23.617], [9.473, 9.019, 23.111], [5.473, -0.253, 16.275], [0.13, 0.233, 21.541], [6.975, 9.552, 18.405], [-0.434, 2.157, 20.606], [7.678, 7.6, 11.987], [8.166, 6.826, 16.735], [3.09, 5.419, 11.617], [-0.03, 8.277, 16.66], [3.356, -0.048, 15.675], [1.422, 5.389, 20.168], [1.48, 2.327, 17.646], [5.99, 4.112, 12.844], [4.395, 7.032, 15.998], [3.231, 5.251, 14.229], [9.379, 4.516, 17.88], [9.74, 7.376, 12.368], [8.095, 2.618, 13.424], [0.158, 4.082, 21.452], [6.387, 8.197, 16.451], [9.871, 4.072, 14.331], [5.368, 5.392, 14.43], [6.536, 7.416, 14.377], [1.694, 8.737, 20.047], [2.051, 6.872, 15.343], [10.011, 9.707, 18.939], [1.748, 1.931, 19.83], [9.791, 2.072, 18.29], [-0.065, 9.866, 15.035], [0.905, 4.259, 18.403], [1.262, 0.191, 16.744], [6.605, 1.924, 17.869], [8.658, 3.548, 15.979], [7.31, 2.034, 15.48]]}, "notes_on_the_results": {"known_limit": "Where our DFT code holds a lanthanide's 4f shell in the core, it uses pslibrary's PAW files with an added f projector. That projector was set by agreement with VASP, so a repeat in VASP isn't wholly independent. "}, "run_times": ["melt and quench of 2 cells with the learned potential PET-MAD, 64 runs (174 atoms): 2,479 to 5,408 s each on 4 vCPUs (AMD EPYC, Intel Xeon).", "r²SCAN relaxation in our DFT code, 127 runs (174 atoms): 151 to 1,354 s each on 16 vCPUs (AMD EPYC, Intel Xeon).", "HSE06 single point in our DFT code, 4 runs (174 atoms): 646 to 1,273 s each on 16 vCPUs (AMD EPYC, Intel Xeon)."]}